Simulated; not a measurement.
{"formula": "Cu15Zn4Si", "space_group": "P4/mmm", "property": "orbital make-up of the electronic states", "method": {"name": "r²SCAN, with Löwdin's projections of the states", "program": "our DFT code", "known_error": "In our tests on 61 crystals, our DFT code and VASP agreed within 0.05 eV on a centre and 1 point on a share nine times in ten, but another choice of orbitals often changes a share by 10 to 60% of itself, and typically moves a centre by 0.1 eV, or by 0.3 for an early metal's d and 0.7 for a metal's p."}, "notes": ["Our DFT code projects the states on free atoms' orbitals, made orthogonal by Löwdin's method, and our own script averages over energy, so counts and shares are approximate.", "A shell's centre is the mean energy of the middle 80% of its filled states, over all its element's atoms, and its marks are the means around their 10% and 90% points. Its count includes its share of the bonds, so a formally empty shell has one too.", "In our tests against measurement (in arXiv:1505.05245 and arXiv:2007.11150), r²SCAN put the d states of Zn and Cd 1.6 to 3.2 eV too high.", "Energies are from the Fermi level, and states are counted down to −12 eV, or −17 for Zn 3d and Si 3p. A shell may have gaps between its marks, so its centre is a mean and needn't be a level. Weight in a distant band can pull a mark far out, and the centre too.", "Densities of states are of both spins, and are converged to about 5%, except beside narrow peaks and in dips. Those at the Fermi level are averaged over about 0.1 eV, so beside a steep edge they take in its tail."], "caution": "Some of these results are doubtful; see the notes after them.", "values": {"filled_shells": {"Cu 3d": {"electrons_per_atom": 9.8, "centre_eV": -3.32, "lower_mark_eV": -4.7, "upper_mark_eV": -2.2}, "Zn 3d": {"electrons_per_atom": 10.0, "centre_eV": -7.74, "lower_mark_eV": -8.0, "upper_mark_eV": -7.0}, "Si 3p": {"electrons_per_atom": 3.5, "centre_eV": -4.44, "lower_mark_eV": -7.7, "upper_mark_eV": -0.6}}, "states_at_the_fermi_level_per_eV_per_atom": 0.29, "mean_states_per_eV_per_atom_in_ranges_from_the_fermi_level": {"−1.5 to 0 eV": 0.3, "−0.3 to 0 eV": 0.3, "0 to 0.3 eV": 0.29, "0 to 1.5 eV": 0.24}, "shares_at_the_fermi_level_percent": {"Cu 3d": 26, "Si 3p": 9, "the rest": 65}, "states_at_the_fermi_level_per_eV_per_atom_of_its_element": {"Cu 3d": 0.1, "Zn 3d": 0.007, "Si 3p": 0.51}}, "structure": {"cell": {"a": 3.63, "c": 17.976}, "sites": [["Cu", "1a", 0, 0, 0], ["Cu", "2e", 0, 0.5, 0.5], ["Cu", "2g", 0, 0, 0.1983], ["Cu", "2g", 0, 0, 0.3995], ["Cu", "4i", 0, 0.5, 0.0968], ["Cu", "4i", 0, 0.5, 0.2991], ["Zn", "2h", 0.5, 0.5, 0.1989], ["Zn", "2h", 0.5, 0.5, 0.3996], ["Si", "1c", 0.5, 0.5, 0]], "relaxed_in": "r²SCAN", "starting_structure": "a calculated one from the Alexandria database"}, "ground_state": {"method": "r²SCAN", "program": "our DFT code", "energy_above_hull_meV_per_atom": 8, "magnetic_order": "none"}, "notes_on_the_results": {"notes": ["Within 1.5 eV of the Fermi level the density of states, per eV and atom and averaged over about 0.1 eV, is highest (0.37) at −0.75 eV. Within 1.5 eV of the Fermi level it is lowest (0.21) at +1.25 eV.", "The rest of the states lies in shells that aren't named, such as most elements' outer s, or in no orbital, as between the atoms. At the Fermi level it is so large that the named shells are a poor description. Most metals' empty p shells aren't projected on, so their neighbours' counts and shares take in part of that weight."]}, "run_times": {"this_property": ["Our DFT code, r²SCAN single point with density of states (20 atoms, 300 k-points, 1,296-point k-mesh for the density of states): 77 s on 16 vCPUs (Intel Xeon)."]}}